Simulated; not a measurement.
{"formula": "SrMgRhCu", "space_group": "R3m", "property": "relaxed structure and formation energy", "method": {"name": "r²SCAN", "program": "dft", "known_error": "On alloys and other crystals with few anions or none in our tests, it missed measured formation enthalpies by 0.05 eV per atom and volumes by 1.5% on average. Its competing phases and elements may have used any of our builds. Put on one zero, their energies agreed within 0.13 meV per atom in nine of ten, but about one magnetic run in fifty ended in another state."}, "notes": ["A learned potential took the relaxation's first steps, and DFT finished it. No distortion of lower symmetry was looked for, except any that an order of spins or orbitals brings, so the crystal may be unstable against one.", "The hull is built from a list of measured and predicted phases of these elements, in the same method. Most of those were relaxed by a learned potential and then loosely by DFT, which in a few left the potential's cell as it was.", "In our tests the cohesive energies of 22 transition metals missed by 0.4 eV per atom on average, and a compound carries its elements' errors in proportion.", "The states at the Fermi level are averaged over about 0.1 eV.", "The formation energy is relative to fcc Sr (ferromagnetic in r²SCAN, unlike the real metal; the moments lower that metal by about 8 meV per Sr atom), hcp Mg, fcc Rh and fcc Cu.", "Our list of phases has no other structure of this formula, so none was compared."], "values": {"formation_energy_eV_per_atom": -0.212, "energy_above_hull_meV_per_atom": 74, "cohesive_energy_eV_per_atom": 3.42, "band_gap_eV": 0.0, "states_at_fermi_level_per_eV_per_atom": 0.46, "unenhanced_sommerfeld_coefficient_mJ_per_K2_per_mol_of_atoms": 1.09, "density_g_per_cm3": 5.11, "volume_Å3_per_atom": 22.63, "magnetic_order": "none", "dimensions_of_bonding": 3, "is_polar": true, "nearest_neighbours_Å": {"Mg–Rh": 2.59, "Mg–Cu": 2.6, "Sr–Cu": 2.97}, "neighbours": {"Sr": "4 Cu (1 at 2.97 and 3 at 3.45 Å), 4 Rh (1 at 3.00 and 3 at 3.43 Å) and 6 Mg (3 at 3.64 and 3 at 3.72 Å)", "Mg": "3 Rh at 2.59 Å, 3 Cu at 2.60 Å and 6 Sr (3 at 3.64 and 3 at 3.72 Å) [distorted icosahedron]", "Rh": "3 Mg at 2.59 Å, 3 Cu at 2.67 Å and 4 Sr (1 at 3.00 and 3 at 3.43 Å)", "Cu": "3 Mg at 2.60 Å, 3 Rh at 2.67 Å and 4 Sr (1 at 2.97 and 3 at 3.45 Å)"}, "lowest_mixture_of_other_formulas": [{"formula": "Mg3Rh2Cu", "space_group": "Cmmm", "share_of_atoms": 0.5, "formation_energy_eV_per_atom": -0.401, "structure_is_from": "Alexandria"}, {"formula": "Sr2RhCu", "space_group": "R3m", "share_of_atoms": 0.333, "formation_energy_eV_per_atom": -0.218, "structure_is_from": "OQMD"}, {"formula": "SrCu", "space_group": "P6_3/mmc", "share_of_atoms": 0.167, "formation_energy_eV_per_atom": -0.076, "structure_is_from": "the Materials Project"}], "energy_above_that_mixture_meV_per_atom": 74}, "structure": {"cell": {"a": 4.454, "c": 15.809}, "sites": [["Sr", "3a", 0, 0, 0], ["Mg", "3a", 0, 0, 0.4964], ["Rh", "3a", 0, 0, 0.8101], ["Cu", "3a", 0, 0, 0.1878]], "relaxed_in": "r²SCAN", "before_relaxation": {"source": "a calculated one from the Alexandria database", "space_group": "R3m", "cell": {"a": 4.502, "c": 15.754}, "sites": [["Sr", "3a", 0, 0, 0], ["Mg", "3a", 0, 0, 0.4962], ["Rh", "3a", 0, 0, 0.8081], ["Cu", "3a", 0, 0, 0.1894]]}}, "notes_on_the_results": {"notes": ["No lower state came from starting with parallel or opposed spins. The first, coarse run had moments, which died in the relaxation."]}, "run_times": {"relaxation_and_ground_state": ["The learned potential PET-MAD, first guess at the structure, which DFT may not use (4 atoms): 13 s on 4 vCPUs (AMD EPYC).", "r²SCAN single point, 7 runs: from 7 s (4 atoms, 432 k-points, light settings) to 17 s (8 atoms, 256 k-points, spin-polarised, light settings) on 4 vCPUs, summing to 70 s.", "r²SCAN single point, 2 runs (8 atoms, spin-polarised, light settings): 13 s (256 k-points) and 14 s (216 k-points) on 16 vCPUs (AMD EPYC).", "r²SCAN relaxation, 2 runs (4 atoms, 500 k-points, spin-polarised, 5 steps): 23 to 27 s each on 4 vCPUs (AMD EPYC).", "r²SCAN relaxation (4 atoms, 2,560 k-points, 4 steps): 17 s on 16 vCPUs (AMD EPYC).", "r²SCAN single point with band energies (4 atoms, 675 k-points, bands at 264 k-points): 21 s on 4 vCPUs (AMD EPYC).", "Together these used 22 vCPU-minutes."]}}